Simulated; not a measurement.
{"case": "Cl as an interstitial at the interface of TiSi(001) on Si(111)", "method": "The results below are calculated by density functional theory, and not measured. Each follows the name of its functional. The learned potential PET-MAD relaxed 226 starting structures. From its lowest, the roomiest holes and displacements of the best, r²SCAN in our DFT code (PAW, 500 eV, Gaussian smearing of 0.1 eV) relaxed 37 to 0.02 eV/Å on a shifted 3×3 k-mesh, and gave the listed sites' values on 6×6. The slab has a dipole correction. Its two ends are held, at the distance that PET-MAD's relaxation or else the clean cell gave, unless r²SCAN's stress across it was over 0.3 GPa and so reset that. HSE06, also in our DFT code, ran on the whole cell at r²SCAN's structures. Its value is its difference from r²SCAN on 4×4, added to r²SCAN's. Taking that on 3×3 instead moves the energies and shifts that are given by up to 0.02 eV. For 3 of HSE06's sites our DFT code warned that a state with a gap or unpaired electrons might lie lower, which wasn't pursued. Band edges are the bulk crystal's in the same functional, placed in the cell by the potential at its atoms. For the lower density, only each region's lowest site, and any undistorted rival of a distorted one, were relaxed again by r²SCAN in a wider cell, with spin where they had it and values on 3×3. The meshes leave a change of under about 0.03 eV between the densities unresolved. A site has spin only where a moment is given. Nothing has spin–orbit coupling.", "check_against_measurements": "This method failed its check against measurements: r²SCAN missed 14 segregation and partition energies at silicides and germanides by 0.46 eV (root mean square), against 0.28 eV for guessing zero, though nearly all of those rest on one study each and about half weren't at equilibrium. Its shifts at the lowest site missed 22 measured changes in the effective barrier, mostly at unknown densities of dopant, by 0.26 eV, against 0.29 eV for guessing no change, and had the right sign for only 11 of the 15 that were 0.1 eV or more. No measurement tested the segregation energy from the semiconductor's interior, which site is lowest, the barriers themselves, or any value in HSE06 or at the lower density.", "numerical_checks": "In 24 cases at contacts, r²SCAN single points in VASP came within 0.08 eV of our DFT code's for one segregation energy each and any shift, and a finer k-mesh moved those by up to 0.04 eV. A longer search found no lower site for that energy but for a form of Se in Si that only a dense sheet can take. A slab thinner by a fifth moved four dopants' energies at one contact by up to 0.07 eV from the semiconductor's interior and 0.13 eV from the metal's.", "limits": "This is one ordered interface at 0 K, with one dopant atom in each cell. It has no steps, dislocations, vacancies, clusters or second phases, which can dominate a real sample, and nothing tests whether so much of the dopant would dissolve.", "interface": "Calculated figures here are r²SCAN's, unless another method is named. TiSi (FeB type, space group Pnma, with a = 6.51, b = 3.63 and c = 4.99 Å before straining) is laid with its (001) face on Si(111), and its [0 1 0] direction along the semiconductor's [1 0 −1]. The semiconductor has r²SCAN's own lattice, and the contact is strained to fit it, by +6.0% along that direction and +2.5% across it. That leaves it under a mean tension of 7.7 GPa, which a relaxed film lacks. That stress lowers a dopant's energy inside the contact by about 0.24 eV for each 5 Å³ that it adds, and does the opposite for one that shrinks the crystal. This orientation was picked because it fits a small cell, and needn't be the one in which a real film grows. The Si ends in a plane of 4 Si. The next plane has 2 Ti and 2 Si, and the one over it 2 Ti and 2 Si. The bonds from the semiconductor to the contact, up to 1.2 times the sum of the covalent radii, are 10 Si–Ti of 2.65 to 2.97 Å and 2 Si–Si of 2.34 Å. The slab has 29 Å of the semiconductor under 16 Å of the contact. The contact's far face is held on the strained crystal's sites, and is bare. Hydrogen closes every bond of the semiconductor's far face. The learned potential PET-MAD searched over where each crystal ends and how the two lie, with single atoms of Ti and Si added or removed, and r²SCAN relaxed 4 of its lowest structures. The lowest of those was taken. Short anneals with that potential then found no lower arrangement of the same atoms. The search may have missed a lower structure, and kept only abrupt ones, so any mixing or further reaction of the two crystals is left out. The structure wasn't compared with a measured one.", "definitions": "The segregation energy is that of the cell with Cl on the lowest site found at the interface, less that with it on the lowest found in one side's interior, both as an interstitial. It is negative where the dopant prefers the interface, which reaches from about 3.0 Å under the boundary to 3.8 Å over it. The boundary is the height at which Si, below, meets TiSi. The energies in sites count from that lowest site at the interface. Every cell is neutral and has one dopant, so in an interior too the dopants form a sheet. Its carriers can pass to the other side, 1 to 2 nm away, so that reference isn't a bulk crystal's at a set Fermi level. The shift is the doped cell's barrier for electrons less the clean cell's, from the electrostatic potential at the deep atoms of each side, so that it includes any band bending in the first 1 to 2 nm. The barrier for holes changes by as much the other way. A barrier lies between the Fermi level and a band edge of bulk Si, and is negative where the Fermi level is in that band. Cl was also tried in place of Si or Ti, with DFT only where the potential put that near the lowest. Sites that replace different atoms are compared at the chemical potentials that the crystals Si and TiSi set.", "warnings": ["In r²SCAN the fit leaves TiSi under a mean tension of 7.7 GPa, which can move a misfitting dopant's energy there by tenths of an eV from a relaxed film's.", "Some of these results are doubtful; see the notes after them."], "dopant_density_in_1e14_per_cm2": 1.95, "segregation_energy_eV": {"from the interior of Si": {"r2SCAN": -1.08, "HSE06": -0.95}, "from the interior of TiSi": {"r2SCAN": -2.05, "HSE06": -2.0}}, "electron_barrier_shift_eV": {"r2SCAN": -0.16, "HSE06": -0.21}, "lowest_site_at_the_interface": {"relaxed_in": "r2SCAN", "place": "the interface", "sort": "as an interstitial", "height_over_the_boundary_A": 0.1, "neighbours": "1 Si at 2.14 Å and 2 Ti at 2.40 to 2.45 Å", "largest_move_of_another_atom_A": 1.1}, "partition_energy_eV": {"inside TiSi less inside Si": {"r2SCAN": 0.96, "HSE06": 1.05}}, "barriers_eV": {"r2SCAN": {"clean": {"for electrons": 0.24, "for holes": 0.53}, "doped": {"for electrons": 0.08, "for holes": 0.69}}, "HSE06": {"clean": {"for electrons": 0.35, "for holes": 0.8}, "doped": {"for electrons": 0.14, "for holes": 1.01}}}, "at_a_lower_density_in_r2SCAN": {"dopant_density_in_1e14_per_cm2": 0.49, "segregation_energy_eV": {"from the interior of Si": null, "from the interior of TiSi": null}, "electron_barrier_shift_eV": null}, "over_all_sorts_of_site_in_r2SCAN": {"lowest_sort": {"at the interface": "in place of Si", "inside Si": "as an interstitial", "inside TiSi": "in place of Si"}, "segregation_energy_eV": {"from the interior of Si": -2.27, "from the interior of TiSi": -1.5}, "electron_barrier_shift_eV": 0.12}, "sites": [{"relaxed_in": "r2SCAN", "place": "the interior of Si", "sort": "as an interstitial", "height_over_the_boundary_A": -15.6, "neighbours": "2 Si at 2.19 Å", "largest_move_of_another_atom_A": 0.7, "counts_as_the_interface": false, "energy_eV": {"r2SCAN": 1.09}, "raises_the_upper_ends_levels_against_the_lowers_by_eV": {"r2SCAN": 0.32}}, {"relaxed_in": "r2SCAN", "place": "the interior of Si", "sort": "as an interstitial", "height_over_the_boundary_A": -15.5, "neighbours": "2 Si at 2.19 Å", "largest_move_of_another_atom_A": 0.7, "counts_as_the_interface": false, "energy_eV": {"r2SCAN": 1.08, "HSE06": 0.95}, "raises_the_upper_ends_levels_against_the_lowers_by_eV": {"r2SCAN": 0.33}}, {"relaxed_in": "r2SCAN", "place": "the interface", "sort": "as an interstitial", "height_over_the_boundary_A": -2.9, "neighbours": "1 Si at 2.08 Å", "largest_move_of_another_atom_A": 1.2, "counts_as_the_interface": true, "energy_eV": {"r2SCAN": 0.21}, "electron_barrier_shift_eV": {"r2SCAN": -0.23}}, {"relaxed_in": "r2SCAN", "place": "the interface", "sort": "as an interstitial", "height_over_the_boundary_A": -2.3, "neighbours": "1 Si at 2.18 Å", "an_atom_beside_it_bonds_to_one_beside_its_copy_in_the_next_cell": true, "largest_move_of_another_atom_A": 1.0, "counts_as_the_interface": true, "energy_eV": {"r2SCAN": 0.3}, "electron_barrier_shift_eV": {"r2SCAN": null}}, {"relaxed_in": "r2SCAN", "place": "the interface", "sort": "as an interstitial", "height_over_the_boundary_A": 0.1, "neighbours": "1 Si at 2.14 Å and 2 Ti at 2.40 to 2.45 Å", "largest_move_of_another_atom_A": 1.1, "counts_as_the_interface": true, "energy_eV": {"r2SCAN": 0.0, "HSE06": 0.0}, "electron_barrier_shift_eV": {"r2SCAN": -0.16, "HSE06": -0.21}}, {"relaxed_in": "r2SCAN", "place": "the interface", "sort": "as an interstitial", "height_over_the_boundary_A": 1.1, "neighbours": "3 Ti at 2.32 to 2.48 Å and 1 Si at 2.39 Å", "largest_move_of_another_atom_A": 1.2, "counts_as_the_interface": true, "energy_eV": {"r2SCAN": 0.27}, "electron_barrier_shift_eV": {"r2SCAN": -0.06}}, {"relaxed_in": "r2SCAN", "place": "the first atomic layer of TiSi", "sort": "in place of Si", "height_over_the_boundary_A": 1.3, "neighbours": "3 Ti at 2.37 to 2.53 Å", "replaces_atom": 90, "moved_off_that_site_A": 0.5, "counts_as_the_interface": true, "energy_eV": {"r2SCAN": -1.18, "HSE06": -1.04}, "electron_barrier_shift_eV": {"r2SCAN": 0.12, "HSE06": 0.15}}, {"relaxed_in": "r2SCAN", "place": "the interior of TiSi", "sort": "as an interstitial", "height_over_the_boundary_A": 8.6, "neighbours": "1 Si at 2.29 Å and 4 Ti at 2.34 to 2.49 Å", "largest_move_of_another_atom_A": 1.2, "counts_as_the_interface": false, "energy_eV": {"r2SCAN": 2.05, "HSE06": 2.0}}, {"relaxed_in": "r2SCAN", "place": "the interior of TiSi", "sort": "in place of Si", "height_over_the_boundary_A": 8.7, "neighbours": "5 Ti at 2.26 to 2.67 Å", "replaces_atom": 110, "moved_off_that_site_A": 0.6, "counts_as_the_interface": false, "energy_eV": {"r2SCAN": 0.32}}], "change_in_an_electrons_potential_energy": {"about": "In r²SCAN, with the dopant on that lowest site: the median over the other atoms in slices of 4 Å, against the deep atoms of Si.", "height_over_the_boundary_A": [-30, -27, -22, -18, -14, -10, -5, -1, 2, 6, 10, 14, 17], "eV": [0.0, 0.0, 0.0, 0.0, 0.0, -0.01, -0.06, -0.12, 0.09, 0.15, 0.15, 0.16, 0.16]}, "why_null": ["For the lower density's energy from Si, the lower density's energy from TiSi and the lower density's shift: another site may be lower in the wider cell, and wasn't tried there.", "For a shift in sites: a site's form may exist only in a dense sheet, and no wider cell bore it out."], "structures": {"about": "Cartesian positions in Å, both relaxed in r²SCAN. The doped one has the lowest site at the interface, and began from PET-MAD's relaxed structure. Atoms count from 1.", "cell": [[7.6993, 0.0, 0.0], [-3.8496, 6.6678, 0.0], [0.0, 0.0, 61.125]], "boundary_z": 38.04, "held_atoms": [1, 2, 8, 9, 15, 16, 22, 23, 29, 30, 31, 32, 119, 120, 121, 122, 137, 138, 139, 140], "clean": ["Si -1.911 3.332 7.995", "Si 0.014 4.444 8.755", "Si 0.013 4.444 11.110", "Si 1.937 5.555 11.896", "Si 1.936 5.555 14.253", "Si -3.839 6.666 15.039", "Si -3.840 6.666 17.397", "Si -3.835 6.666 7.995", "Si 1.939 1.110 8.755", "Si 1.938 1.110 11.110", "Si 3.862 2.221 11.897", "Si 3.861 2.221 14.253", "Si -1.914 3.333 15.040", "Si -1.915 3.333 17.397", "Si 1.939 3.333 7.995", "Si 3.864 4.444 8.755", "Si 3.862 4.443 11.110", "Si -1.913 5.555 11.896", "Si -1.914 5.555 14.253", "Si 0.011 6.666 15.040", "Si 0.010 6.666 17.397", "Si 0.014 6.666 7.995", "Si 5.788 1.110 8.754", "Si 5.787 1.110 11.109", "Si 0.012 2.221 11.896", "Si 0.011 2.221 14.253", "Si 1.935 3.333 15.039", "Si 1.934 3.333 17.397", "H -1.911 3.333 6.500", "H -3.835 6.666 6.500", "H 1.939 3.333 6.500", "H 0.014 6.666 6.500", "Si 1.934 1.110 18.183", "Si 1.933 1.110 20.540", "Si 3.857 2.221 21.327", "Si 3.856 2.220 23.685", "Si -1.919 3.334 24.468", "Si -1.919 3.334 26.824", "Si 0.005 4.440 27.617", "Si 0.004 4.436 29.976", "Si 1.928 5.563 30.738", "Si 0.009 4.444 18.184", "Si 0.008 4.444 20.542", "Si 1.932 5.556 21.327", "Si 1.931 5.556 23.684", "Si -3.844 6.666 24.474", "Si -3.844 6.665 26.832", "Si 1.929 1.114 27.612", "Si 1.929 1.118 29.968", "Si 3.854 2.213 30.777", "Si 5.783 1.110 18.183", "Si 5.782 1.110 20.540", "Si 0.007 2.221 21.327", "Si 0.006 2.220 23.685", "Si 1.931 3.334 24.468", "Si 1.930 3.334 26.824", "Si 3.854 4.440 27.617", "Si 3.854 4.436 29.976", "Si -1.921 5.563 30.738", "Si 3.859 4.444 18.184", "Si 3.858 4.444 20.541", "Si -1.917 5.556 21.327", "Si -1.918 5.556 23.684", "Si 0.006 6.666 24.474", "Si 0.005 6.665 26.832", "Si 5.779 1.114 27.612", "Si 5.779 1.118 29.968", "Si 0.004 2.213 30.777", "Si 1.928 5.552 33.089", "Si 3.853 6.650 33.889", "Si 3.854 6.508 36.248", "Si 1.929 1.112 36.905", "Si 3.853 2.230 33.144", "Si -1.921 3.356 33.908", "Si -1.919 3.413 36.254", "Si 0.005 4.318 37.330", "Si -1.921 5.552 33.089", "Si 0.003 6.650 33.889", "Si 0.005 6.508 36.248", "Si 5.778 1.112 36.905", "Si 0.004 2.230 33.144", "Si 1.928 3.356 33.908", "Si 1.931 3.412 36.254", "Si 3.854 4.318 37.329", "Ti 3.850 0.191 38.874", "Ti 1.938 0.978 41.368", "Ti 1.942 4.368 42.406", "Ti 3.853 3.527 39.925", "Si 0.012 5.848 41.343", "Si 1.928 2.022 39.066", "Si 1.931 5.351 39.881", "Si 3.861 2.545 42.335", "Ti 3.857 0.167 43.737", "Si 1.935 2.013 43.801", "Ti 0.000 0.191 38.874", "Ti 5.788 0.978 41.368", "Ti -1.908 4.368 42.406", "Ti 0.004 3.527 39.925", "Si 3.862 5.848 41.343", "Si 5.778 2.022 39.066", "Si -1.918 5.351 39.881", "Si 0.011 2.545 42.335", "Ti 0.007 0.167 43.737", "Si 5.784 2.013 43.801", "Ti 1.942 1.039 46.177", "Ti 1.941 4.378 47.307", "Ti 3.857 3.505 44.856", "Si 0.013 5.871 46.235", "Si 1.935 5.334 44.803", "Si 3.862 2.540 47.241", "Ti 3.855 0.166 48.613", "Ti 1.939 1.039 51.080", "Ti 1.932 4.351 52.161", "Ti 3.854 3.508 49.744", "Si 0.008 5.880 51.119", "Si 1.933 2.002 48.684", "Si 1.932 5.345 49.681", "Si 3.856 2.541 52.131", "Ti 3.848 0.161 53.492", "Ti 3.848 3.495 54.625", "Si 1.923 2.001 53.554", "Si 1.923 5.335 54.562", "Ti 5.791 1.040 46.176", "Ti -1.909 4.378 47.307", "Ti 0.008 3.505 44.856", "Si 3.863 5.871 46.235", "Si -1.915 5.334 44.803", "Si 0.012 2.540 47.241", "Ti 0.005 0.166 48.613", "Ti 5.789 1.039 51.080", "Ti -1.917 4.351 52.161", "Ti 0.005 3.508 49.744", "Si 3.858 5.880 51.119", "Si 5.782 2.002 48.684", "Si -1.917 5.345 49.681", "Si 0.007 2.541 52.131", "Ti -0.002 0.161 53.492", "Ti -0.002 3.495 54.625", "Si 5.773 2.001 53.554", "Si -1.926 5.335 54.562"], "doped": ["Si -1.911 3.332 7.542", "Si 0.014 4.444 8.302", "Si 0.015 4.443 10.655", "Si 1.940 5.554 11.441", "Si 1.940 5.553 13.797", "Si -3.835 6.665 14.581", "Si -3.834 6.664 16.937", "Si -3.835 6.666 7.542", "Si 1.939 1.110 8.302", "Si 1.940 1.109 10.655", "Si 3.865 2.220 11.442", "Si 3.865 2.219 13.798", "Si -1.909 3.330 14.582", "Si -1.909 3.329 16.938", "Si 1.939 3.333 7.542", "Si 3.864 4.444 8.302", "Si 3.865 4.443 10.656", "Si -1.910 5.554 11.442", "Si -1.909 5.553 13.798", "Si 0.015 6.664 14.584", "Si 0.015 6.663 16.942", "Si 0.014 6.666 7.542", "Si 5.788 1.110 8.301", "Si 5.789 1.109 10.655", "Si 0.015 2.220 11.440", "Si 0.015 2.219 13.795", "Si 1.939 3.330 14.581", "Si 1.939 3.329 16.938", "H -1.911 3.333 6.047", "H -3.835 6.666 6.047", "H 1.939 3.333 6.047", "H 0.014 6.666 6.047", "Si 1.939 1.107 17.725", "Si 1.938 1.107 20.083", "Si 3.863 2.220 20.862", "Si 3.863 2.220 23.217", "Si -1.916 3.329 24.014", "Si -1.918 3.329 26.374", "Si 0.012 4.450 27.134", "Si 0.011 4.454 29.485", "Si 1.923 5.555 30.319", "Si 0.015 4.440 17.726", "Si 0.014 4.438 20.083", "Si 1.941 5.550 20.863", "Si 1.942 5.548 23.219", "Si -3.837 6.658 24.017", "Si -3.837 6.655 26.378", "Si 1.948 1.099 27.139", "Si 1.954 1.095 29.491", "Si 3.860 2.199 30.335", "Si 5.790 1.107 17.725", "Si 5.790 1.106 20.083", "Si 0.014 2.217 20.875", "Si 0.013 2.216 23.235", "Si 1.941 3.329 24.014", "Si 1.942 3.329 26.373", "Si 3.861 4.437 27.186", "Si 3.860 4.433 29.557", "Si -1.903 5.554 30.317", "Si 3.864 4.441 17.719", "Si 3.864 4.440 20.073", "Si -1.914 5.550 20.863", "Si -1.915 5.549 23.219", "Si 0.013 6.662 23.985", "Si 0.013 6.661 26.332", "Si 5.775 1.099 27.139", "Si 5.768 1.095 29.491", "Si 0.011 2.215 30.185", "Si 1.919 5.557 32.690", "Si 3.857 6.733 33.359", "Si 3.858 6.677 35.703", "Si 1.932 1.052 36.715", "Si 3.859 2.201 32.714", "Si -1.863 3.303 33.403", "Si -1.760 3.247 35.754", "Si 0.009 4.308 37.023", "Si -1.902 5.556 32.689", "Si 0.007 6.650 33.562", "Si 0.008 6.496 35.969", "Si 5.777 1.058 36.712", "Si 0.010 2.234 32.501", "Si 1.881 3.305 33.405", "Si 1.778 3.242 35.756", "Si 3.857 4.313 35.864", "Ti 3.848 0.165 38.808", "Ti 1.942 1.037 41.315", "Ti 1.950 4.376 42.413", "Ti 3.851 3.426 40.006", "Si 0.011 5.893 41.378", "Si 1.917 2.023 38.949", "Si 1.885 5.405 39.972", "Si 3.861 2.535 42.380", "Ti 3.854 0.185 43.754", "Si 1.921 2.016 43.792", "Ti 0.008 0.285 38.912", "Ti 5.783 1.035 41.315", "Ti -1.917 4.375 42.413", "Ti 0.008 3.568 39.797", "Si 3.862 5.870 41.347", "Si 5.792 2.022 38.946", "Si -1.870 5.401 39.973", "Si 0.011 2.574 42.292", "Ti 0.005 0.174 43.732", "Si 5.795 2.014 43.793", "Ti 1.939 1.050 46.173", "Ti 1.940 4.382 47.308", "Ti 3.856 3.505 44.863", "Si 0.011 5.874 46.240", "Si 1.935 5.343 44.804", "Si 3.860 2.543 47.246", "Ti 3.853 0.171 48.615", "Ti 1.938 1.041 51.080", "Ti 1.932 4.351 52.161", "Ti 3.853 3.509 49.747", "Si 0.007 5.881 51.120", "Si 1.931 2.005 48.683", "Si 1.931 5.349 49.681", "Si 3.856 2.542 52.133", "Ti 3.848 0.161 53.492", "Ti 3.848 3.495 54.625", "Si 1.923 2.001 53.555", "Si 1.923 5.335 54.562", "Ti 5.787 1.049 46.173", "Ti -1.912 4.382 47.308", "Ti 0.005 3.512 44.850", "Si 3.860 5.879 46.239", "Si -1.920 5.343 44.805", "Si 0.011 2.546 47.239", "Ti 0.003 0.171 48.614", "Ti 5.786 1.041 51.080", "Ti -1.918 4.352 52.161", "Ti 0.003 3.511 49.745", "Si 3.857 5.881 51.121", "Si 5.781 2.005 48.683", "Si -1.919 5.349 49.681", "Si 0.006 2.542 52.132", "Ti -0.002 0.161 53.492", "Ti -0.002 3.495 54.625", "Si 5.773 2.001 53.555", "Si -1.926 5.335 54.562", "Cl 3.856 4.690 37.967"]}, "notes_on_the_results": {"warnings": ["At the interface r²SCAN puts Cl 1.18 eV lower in place of Si, so the main values aren't those of its lowest site.", "On some of the other sites r²SCAN's Fermi level reaches a band edge, which limits their shifts.", "Inside TiSi, r²SCAN puts Cl 1.73 eV lower in place of Si, so the main value from there isn't counted from its lowest site.", "In r²SCAN the interface's main site lies 0.35 eV higher in the wider cell than in the small one. An interior's site can rise too, but the main values aren't a lone dopant's.", "Inside Si, a form with Cl in place of Si was set aside, in which an atom beside Cl bonds to one beside its copy in the next cell, as only a dense sheet allows. In this cell r²SCAN puts it 0.71 eV under the lowest site that is listed there, on the relaxations' k-mesh."]}, "run_times": ["r²SCAN relaxation in our DFT code, 66 runs (140 to 141 atoms): 128 to 1,281 s each on 16 vCPUs (AMD EPYC, Intel Xeon).", "search of the dopant's sites with the learned potential PET-MAD (140 atoms): 748 s on 16 vCPUs (AMD EPYC).", "r²SCAN single point in our DFT code, 24 runs (2 to 141 atoms): 3 to 776 s each on 16 vCPUs (AMD EPYC).", "HSE06 single point in our DFT code, 10 runs (140 to 141 atoms): 156 to 383 s each on 32 vCPUs (AMD EPYC).", "HSE06 single point in our DFT code (2 atoms): 7 s on 16 vCPUs (AMD EPYC).", "r²SCAN relaxation in our DFT code, 4 runs (560 to 561 atoms): 638 to 1,714 s each on 60 vCPUs (Intel Xeon).", "r²SCAN single point in our DFT code, 4 runs (560 to 561 atoms): 340 to 1,094 s each on 60 vCPUs (AMD EPYC, Intel Xeon).", "r²SCAN band edges of a bulk crystal in our DFT code, 2 runs (2 atoms): 5 s each on 16 vCPUs (AMD EPYC).", "HSE06 band edges of a bulk crystal in our DFT code (2 atoms): 7 s on 16 vCPUs (AMD EPYC)."]}